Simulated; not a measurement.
{"property": "how strain changes a hop's barrier", "host": "rutile SnO2", "formula": "SnO2", "defect": "an interstitial Ca", "symbol": "Ca_i", "method": "Plane-wave PAW DFT, in a supercell of 120 sites with one k-point away from Γ, Gaussian smearing of 0.01 eV and no symmetry, at 0 K and without vibrations, dispersion or spin–orbit coupling. The starts are the lowest form and the highest saddle of the lowest path for long-range travel that a search with elastic bands had found in r²SCAN, without strain and with an older build. r²SCAN relaxed the atoms to 0.005 eV/Å without strain, and to 0.01 at each strain of the series. The saddle, to twice those forces, came from a minimum-mode search that tested its curvature and order once but not its ends, and was mostly followed by relaxations across that mode and our own Newton steps along it. HSE06 and PBEsol each moved the atoms again, without strain. Each method has its own lattice and elastic constants, and its cutoff's middle is 570 eV in r²SCAN, 510 eV in HSE06 and 510 eV in PBEsol. Each relaxed cell was searched for lower electronic states. A strained one starts from the unstrained structure and magnetic order, so another form may come lower under strain. Dipoles come from the stress less the perfect supercell's, averaged over the defect's own symmetry. Charged formation energies have Kumagai and Oba's correction, with r²SCAN's static permittivity and its slope in the strain. Their dipoles take the band edge's own slope, in place of the program's estimated offset. A barrier is a plain difference of energies.", "known_error": "This kind missed its check against measurements. The main methods missed five measured migration volumes, all small, by 93% of their mean size on average. Only one was in a host with a gap, germanium, where r²SCAN has the right sign but over twice the size. No saddle's anisotropy was checked. A migration volume can depend on the supercell's size, mostly in oxides and Ge. In r²SCAN a larger supercell changed 13 of 77 migration volumes by over 10% and 0.5 Å³, with a median of 19% among those. Ten of them were among the 32 in oxides, and two among the five in Ge.", "definitions": "Strain and stress are positive in tension. The conventional cell's a lies along x and its b in the plane of x and y, and tensors are listed as xx, yy, zz, yz, xz and xy. The elastic dipole is minus the formation energy's slope in the strain, with the atoms' chemical potentials fixed. The relaxation volume is that energy's slope in the pressure, where 1 Å³ is 6.24 meV/GPa. It's the crystal's change of volume at a fixed number of sites. An atom's listed neighbours are only its nearest, and may leave out bonds that are over about a tenth longer. A charged defect's values depend on where its electrons go, and have the Fermi level tied to the valence band's top unless they name the conduction band. Where a strain splits either edge, dipoles and slopes take its mean. The barrier is the saddle's energy over the lowest form's, which needn't lie beside it, and leaves out the defect's formation. The migration dipole is the saddle's less the mean over the lowest form's orientations, and a positive migration volume means that pressure raises the barrier. Under biaxial strain the crystal is a film on the named plane with a free face, and under uniaxial stress a bar along the named direction with free sides, both by linear elasticity. Slopes are for the printed orientation under each equivalent plane or direction. The series takes at each sign the one that lowers the energy most, as if the defect could turn, and does so for the form and the saddle separately, so it gives the easiest copy of this hop, which needn't be enough for long-range travel. The barrier's slopes hold only while a strain splits the lowest form's orientations by less than kT.", "notes": ["This charge needn't be the stable one at a given Fermi level.", "Without strain, one such path runs only along one line, or any equivalent one, and the search found none as low that spreads further."], "host_crystal": {"space_group": "P4_2/mnm", "a_b_c_Å": {"r²SCAN": [4.76, 4.76, 3.201], "HSE06": [4.755, 4.755, 3.188], "PBEsol": [4.769, 4.769, 3.212]}, "volume_per_atom_Å3": {"r²SCAN": 12.08, "HSE06": 12.01, "PBEsol": 12.18}, "bulk_modulus_GPa": {"r²SCAN": 203, "HSE06": 206, "PBEsol": 187}, "elastic_constants_in_r²SCAN_GPa": {"C11": 255, "C12": 174, "C13": 152, "C33": 437, "C44": 100, "C66": 205}, "band_gap_eV": {"r²SCAN": 1.78, "HSE06": 2.94, "PBEsol": 0.92}, "gap_under_pressure_meV_per_GPa": {"r²SCAN": 53.5, "HSE06": 55.0, "PBEsol": 53.6}}, "lowest_form": {"charge": 2, "net_spin_μB": 0, "structure_in_r²SCAN": {"point_group_within_0.1_Å": "2/m", "in_words": "One Ca lies between the sites, with 2 O at 2.10 Å, 4 O at 2.25 Å, 2 Sn at 2.76 Å and 4 Sn at 3.01 Å. The host's other largest moves are Sn by 0.38 Å, Sn by 0.38 Å, O by 0.37 Å and O by 0.37 Å.", "nearest_atoms_Å": ["Ca 0.00 0.00 0.00", "O -1.16 -1.74 0.00", "O 1.16 1.74 0.00", "O -1.45 0.87 -1.49", "O 1.45 -0.87 1.49", "O 1.45 -0.87 -1.49", "O -1.45 0.87 1.49", "Sn -2.76 -0.06 0.00", "Sn 2.76 0.06 0.00", "Sn 0.00 2.54 1.62", "Sn 0.00 -2.54 1.62", "Sn 0.00 -2.54 -1.62", "Sn 0.00 2.54 -1.62"]}, "Bader_charges_and_volumes_in_r²SCAN": "Ca +1.46 e and 9.4 Å³; the perfect host's O -1.31 e and 13.2 Å³; the perfect host's Sn +2.63 e and 9.9 Å³", "elastic_dipole_eV": {"r²SCAN": [19.7, 25.5, 11.2, 0.0, 0.0, 2.8], "HSE06": [20.9, 26.6, 10.6, 0.0, 0.0, 2.5], "PBEsol": [17.6, 23.1, 10.3, 0.0, 0.0, 2.5]}, "relaxation_volume_Å3": {"r²SCAN": 16.2, "HSE06": 16.8, "PBEsol": 16.1}, "relaxation_volume_with_the_Fermi_level_at_the_conduction_band_Å3": {"r²SCAN": 33.4, "HSE06": 34.4, "PBEsol": 33.2}}, "saddle": {"charge": 2, "net_spin_μB": 0, "structure_in_r²SCAN": {"point_group_within_0.1_Å": "-4", "in_words": "One Ca lies between the sites, with 4 O at 2.11 Å and 4 Sn at 2.82 Å. The host's other largest moves are Sn by 0.32 Å, Sn by 0.32 Å, Sn by 0.32 Å and Sn by 0.32 Å.", "nearest_atoms_Å": ["Ca 0.00 0.00 0.00", "O -1.66 1.07 0.76", "O 1.07 1.66 -0.76", "O 1.66 -1.07 0.76", "O -1.07 -1.66 -0.76", "Sn -0.03 2.70 0.82", "Sn 2.70 0.03 -0.82", "Sn 0.03 -2.70 0.82", "Sn -2.70 -0.03 -0.82"]}, "Bader_charges_and_volumes_in_r²SCAN": "Ca +1.45 e and 9.8 Å³", "elastic_dipole_eV": {"r²SCAN": [23.3, 23.3, 8.3, 0.0, 0.0, 0.0], "HSE06": [24.6, 24.6, 7.9, 0.0, 0.0, 0.0], "PBEsol": [21.2, 21.2, 7.5, 0.0, 0.0, 0.0]}, "relaxation_volume_Å3": {"r²SCAN": 16.3, "HSE06": 17.0, "PBEsol": 16.2}, "relaxation_volume_with_the_Fermi_level_at_the_conduction_band_Å3": {"r²SCAN": 33.4, "HSE06": 34.6, "PBEsol": 33.4}}, "hop": {"largest_moves_between_its_ends": "Ca by (0.0, 0.0, -1.6) Å", "barrier_eV": {"r²SCAN": 0.2, "HSE06": 0.21, "PBEsol": 0.19}, "migration_dipole_eV": {"r²SCAN": [0.7, 0.7, -2.9, 0.0, 0.0, 0.0], "HSE06": [0.8, 0.8, -2.7, 0.0, 0.0, 0.0], "PBEsol": [0.8, 0.8, -2.7, 0.0, 0.0, 0.0]}, "migration_volume_Å3": {"r²SCAN": 0.1, "HSE06": 0.2, "PBEsol": 0.2}, "slopes_of_the_barrier": {"meV_per_%_of_biaxial_strain": {"(0 0 1)": {"r²SCAN": -35, "HSE06": -35, "PBEsol": -36}}, "meV_per_%_of_strain_under_uniaxial_stress": {"[1 0 0], [0 1 0]": {"r²SCAN": -7, "HSE06": -7, "PBEsol": -7}}}, "classical_rates_with_an_assumed_prefactor_of_1e13_per_s": {"at_400_°C": {"log10_of_hops_per_s": {"r²SCAN": 11.5, "HSE06": 11.4, "PBEsol": 11.5}, "factor_at_1_GPa_of_pressure": {"r²SCAN": 0.99, "HSE06": 0.98, "PBEsol": 0.98}, "range_of_the_methods_in_decades": 0.1}}}, "agreement_of_the_methods": "Each of the defect's volumes and slopes has 3 methods. Of the 5 that aren't close to zero, they agree on every sign, and their range is a median 3% of the largest size.", "series_in_r²SCAN": {"hydrostatic_pressure": {"volume_change_%": [-1.5, 0.0, 1.5], "pressure_GPa": [3.18, 0.0, -2.92], "lowest_form": {"mean_distance_from_Ca_to_its_6_nearest_O_Å": [2.191, 2.2, 2.21]}, "saddle": {"mean_distance_from_Ca_to_its_4_nearest_O_Å": [2.106, 2.112, 2.118]}, "barrier_eV": [0.2, 0.2, 0.197]}, "biaxial_strain_on_(0 0 1)": {"strain_%": [-2.0, -1.0, 0.0, 1.0, 2.0], "stress_GPa": [-6.9, -3.34, 0.0, 3.11, 6.0], "volume_change_per_unit_strain": 1.31, "lowest_form": {"mean_distance_from_Ca_to_its_6_nearest_O_Å": [2.185, 2.192, 2.2, 2.21, 2.221]}, "saddle": {"mean_distance_from_Ca_to_its_4_nearest_O_Å": [2.1, 2.105, 2.112, 2.121, 2.131]}, "barrier_eV": [0.27, 0.235, 0.2, 0.165, 0.132]}, "uniaxial_stress_along_[1 0 0]_unless_another_is_named": {"strain_%": [-1.0, 0.0, 1.0], "stress_GPa": [-1.27, 0.0, 1.29], "volume_change_per_unit_strain": 0.26, "lowest_form": {"direction": ["[1 0 0]", null, "[0 1 0]"], "mean_distance_from_Ca_to_its_6_nearest_O_Å": [2.197, 2.2, 2.2]}, "saddle": {"mean_distance_from_Ca_to_its_4_nearest_O_Å": [2.111, 2.112, 2.114]}, "barrier_eV": [0.255, 0.2, 0.242]}}, "run_times": ["r²SCAN relaxation and search for lower states of the perfect supercell, in the DFT code (120 atoms): 69 s on 8 vCPUs (AMD EPYC).", "r²SCAN relaxation and search for lower states, in the DFT code (121 atoms): 161 s on 8 vCPUs (AMD EPYC 9755).", "r²SCAN relaxations and searches for lower states under strain of the perfect supercell, in the DFT code, 4 runs (120 atoms): 148 to 257 s each on 8 vCPUs (AMD EPYC, Intel Xeon).", "r²SCAN relaxations and searches for lower states under strain, in the DFT code (121 atoms): 841 s on 8 vCPUs (AMD EPYC 9755).", "r²SCAN saddle search and search for lower states, in the DFT code (121 atoms): 568 s on 8 vCPUs (AMD EPYC 9755).", "r²SCAN saddle searches and searches for lower states under strain, in the DFT code (121 atoms): 922 s on 8 vCPUs (AMD EPYC 9755).", "HSE06 relaxation and search for lower states of the perfect supercell, in the DFT code (120 atoms): 27 s on one H200.", "HSE06 relaxation and search for lower states, in the DFT code (121 atoms): 33 s on one H100.", "HSE06 saddle search and search for lower states, in the DFT code (121 atoms): 24 s on one H100.", "PBEsol relaxation and search for lower states of the perfect supercell, in the DFT code (120 atoms): 44 s on 8 vCPUs (AMD EPYC).", "PBEsol relaxation and search for lower states, in the DFT code (121 atoms): 86 s on 8 vCPUs (AMD EPYC 9755).", "PBEsol saddle search and search for lower states, in the DFT code (121 atoms): 65 s on 8 vCPUs (AMD EPYC 9755)."]}